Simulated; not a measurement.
{"formula": "PbIn2Cl4", "space_group": "Pbam", "property": "electric field gradients and quadrupole couplings", "method": {"name": "r²SCAN+rVV10", "program": "dft", "known_error": "In our tests on 74 crystals, 83 quadrupole couplings of various elements lay typically 10% from the measured ones, and within 25% four times in five, though small ones can be far off."}, "notes": ["The gradients are for atoms at rest. Vzz is the tensor's principal value of largest size. A coupling is the size of eQVzz/h, for the isotope's tabulated quadrupole moment Q (Stone, IAEA, INDC(NDS)-0833, 2021). A site's number counts its element's sites in the structure's order.", "Spin–orbit coupling is left out, which can move the gradients at and beside Pb and In. In our tests it moved some heavy elements' by next to nothing, and Bi's in Bi₂Se₃ by over half.", "We haven't compared a gradient at Pb with measurement, so the known error doesn't cover it.", "The remaining notes are on the crystal's structure and ground state.", "Without spin–orbit coupling, the gap in r²SCAN+rVV10 of a halide of Tl or Pb is typically about 10% too narrow.", "With spin–orbit coupling a gap in r²SCAN+rVV10 is usually too narrow, so it needn't be nearer the real one than the gap without."], "structure": {"cell": {"a": 8.245, "b": 12.388, "c": 4.309}, "sites": [["Pb", "2a", 0, 0, 0], ["In", "4h", 0.0724, 0.3165, 0.5], ["Cl", "4g", 0.1392, 0.7882, 0], ["Cl", "4h", 0.2022, 0.0793, 0.5]], "relaxed_in": "r²SCAN+rVV10", "starting_structure": "a calculated one from the Alexandria database"}, "values": {"sites": {"Pb": {"Vzz_1e21_V_per_m2": 8.11, "asymmetry": 0.21}, "In": {"Vzz_1e21_V_per_m2": -1.1, "asymmetry": 0.06, "isotope": "115In", "quadrupole_coupling_size_MHz": 20.6, "highest_NQR_line_MHz": 3.43}, "Cl1": {"Vzz_1e21_V_per_m2": 0.31, "asymmetry": 0.61, "Vzz_axis": "at 64° to its shortest bond (to Pb)", "isotope": "35Cl", "quadrupole_coupling_size_MHz": 0.616, "highest_NQR_line_MHz": 0.327}, "Cl2": {"Vzz_1e21_V_per_m2": -2.03, "asymmetry": 0.07, "Vzz_axis": "at 86° to its shortest bond (to Pb)", "isotope": "35Cl", "quadrupole_coupling_size_MHz": 4.0, "highest_NQR_line_MHz": 2.0}}}, "ground_state": {"method": "r²SCAN+rVV10", "program": "dft", "energy_above_hull_meV_per_atom": 57, "magnetic_order": "none"}, "notes_on_the_results": {"notes": ["By Löwdin's projections, Cl1's p orbital along the axis of Vzz holds 1.80 electrons, and the two across it 1.81 each on average; Cl2's p orbital along the axis of Vzz holds 1.85 electrons, and the two across it 1.80 each on average. These counts move charge from anions to cations, so they compare only between sites with like neighbours, and to about 0.03 electron. In our tests an imbalance of under 0.2 electron followed the gradient poorly."]}, "run_times": {"this_property": ["r²SCAN+rVV10 single point with electric field gradients (14 atoms, 135 k-points): 16 s on 16 vCPUs (Intel Xeon).", "r²SCAN+rVV10 single point (14 atoms, 135 k-points): 26 s on 16 vCPUs (Intel Xeon).", "Together these used 11 vCPU-minutes."]}}